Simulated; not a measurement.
{"formula": "BaMgTiF7", "space_group": "P2_1/c", "property": "refractive index and optical absorption", "method": {"name": "r²SCAN+U by independent particles, moved to HSE06's gap, without excitons, local fields, phonons or spin–orbit coupling", "program": "dft", "known_error": "We have no test on magnets, and in our tests on 54 other crystals with direct gaps over 1.2 eV, it missed the refractive index measured below the gap by 3% on average."}, "notes": ["In a magnet one shift for all transitions is crude, and those within an ion's own shell, which colour many such crystals, are missing.", "The onsets share the error of HSE06's gap. In our tests on 44 magnetic insulators of 3d metals, HSE06 missed the measured gap, mostly an edge of absorption, by 0.7 eV on average, and was usually too wide.", "Coordinates of k are in the reciprocal axes of the conventional cell.", "The remaining notes are on the crystal's structure and ground state.", "In our tests on five chlorides and bromides, the gap in r²SCAN with a U was up to 1.5 eV too narrow. We have tested no fluoride, whose gap may be several eV too narrow.", "r²SCAN+U can choose the wrong magnetic order, or give one to a crystal that really has none.", "A U can give moments to a compound with one d electron that really has none, as it does the metal SrVO₃, and VO₂, whose ions really pair."], "caution": "The crystal's structure or ground state is in some doubt; see the notes after the results.", "values": {"refractive_index_at_long_wavelengths": 1.52, "electronic_permittivity": 2.3, "refractive_index_at_589_nm": 1.53, "refractive_index_at_589_nm_by_polarisation": {"at 22° from a": 1.51, "along b": 1.52, "at 25° from c": 1.54}, "birefringence_at_long_wavelengths": 0.022, "birefringence_at_589_nm": 0.024, "abbe_number": 81, "onset_of_direct_absorption_at_1_per_μm_eV": 7.27, "onset_above_band_gap_eV": 3.87, "onset_of_direct_absorption_at_10_per_μm_eV": 8.09, "direct_absorption_at_589_nm_per_μm": 0, "efficiency_of_an_ideal_solar_cell_0.5_μm_thick_by_direct_absorption_percent": 0.1}, "structure": {"cell": {"a": 5.631, "b": 9.882, "c": 9.553, "beta": 92.73}, "sites": [["Ba", "4e", 0.2325, 0.1817, 0.0006], ["Mg", "4e", 0.1916, 0.6057, 0.8102], ["Ti", "4e", 0.3066, 0.6101, 0.1883], ["F", "4e", 0.0219, 0.7162, 0.2506], ["F", "4e", 0.1085, 0.5396, 0.6272], ["F", "4e", 0.1254, 0.0544, 0.6263], ["F", "4e", 0.2443, 0.6908, 0.0019], ["F", "4e", 0.3768, 0.0499, 0.3743], ["F", "4e", 0.3913, 0.545, 0.3694], ["F", "4e", 0.4721, 0.715, 0.7486]], "relaxed_in": "r²SCAN+U (U = 1.4 eV on Ti)", "starting_structure": "a calculated one from the Materials Project"}, "ground_state": {"method": "r²SCAN+U", "program": "dft", "energy_above_hull_meV_per_atom": 1, "magnetic_order": "ferromagnetic", "kind_of_order_is_decided_in_this_method": false}, "notes_on_the_results": {"notes": ["Every transition is moved up by 1.29 eV, which makes the least direct gap 3.43 eV, as in HSE06. The band gap in HSE06 is 3.41 eV, and without phonons nothing is absorbed between the two.", "The transition across r²SCAN+U's least direct gap, at a point near k = (0.18, 0, 0.04), is forbidden or nearly so: its Kane energy 2|p|²/m is under 0.01 eV. No transition at that point up to 3.0 eV higher has a mean Kane energy of 1 eV.", "Direct absorption that is under 1 per μm, but can still matter in a thick piece, begins at the least direct gap of 3.43 eV.", "Some polarisation reaches 1 per μm at 7.09 eV, and at 7.30 eV all of them do, a spread of 0.21 eV. The first polarisation lies at 36° from a and the last at 18° from a, 54° apart.", "Up to 10 eV, the mean ε₂, smoothed by 0.1 eV, has a peak of 0.95 at 9.1 eV.", "The remaining notes are on the crystal's structure and ground state.", "The magnetic order is undecided, since the lowest states are too close to rank with confidence.", "The gap depends on the order: in r²SCAN+U and on the same k-points, another state, with opposed spins and no net moment, has a gap that is 0.07 eV wider."]}, "run_times": {"this_property": ["HSE06 single point with band energies (40 atoms, 16 k-points, bands at 5 k-points, spin-polarised): 75 s on 32 vCPUs (AMD EPYC).", "r²SCAN+U single point with independent-particle optics (40 atoms, 84 k-points, 320 bands, k·p interpolation between the k-points, spin-polarised): 3.1 min on 16 vCPUs (AMD EPYC).", "r²SCAN+U single point with independent-particle optics (40 atoms, 84 k-points, 1 k-point for the optics, 96 empty bands, spin-polarised): 2.8 min on 16 vCPUs (AMD EPYC).", "Together these used 2.2 vCPU-hours."]}}